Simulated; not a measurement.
{"formula": "SI2O6", "space_group": "C2/c", "property": "electric field gradients and quadrupole couplings", "method": {"name": "r²SCAN+rVV10", "program": "dft", "known_error": "In our tests on 74 crystals, 83 quadrupole couplings of various elements lay typically 10% from the measured ones, and within 25% four times in five, though small ones can be far off."}, "notes": ["The gradients are for atoms at rest. Vzz is the tensor's principal value of largest size. A coupling is the size of eQVzz/h, for the isotope's tabulated quadrupole moment Q (Stone, IAEA, INDC(NDS)-0833, 2021). A site's number counts its element's sites in the structure's order.", "Spin–orbit coupling is left out, which can move the gradients at and beside I. In our tests it moved some heavy elements' by next to nothing, and Bi's in Bi₂Se₃ by over half.", "The remaining notes are on the crystal's structure and ground state.", "The gap in r²SCAN+rVV10 is typically 20 to 30% too narrow, by our tests."], "values": {"sites": {"S": {"Vzz_1e21_V_per_m2": 0.72, "asymmetry": 0.75, "isotope": "33S", "quadrupole_coupling_size_MHz": 1.2, "highest_NQR_line_MHz": 0.657}, "I": {"Vzz_1e21_V_per_m2": -190, "asymmetry": 0.16, "Vzz_axis": "at 85° to its shortest bond (to O)", "isotope": "127I", "quadrupole_coupling_size_MHz": 3153, "highest_NQR_line_MHz": 941}, "O1": {"Vzz_1e21_V_per_m2": 13.2, "asymmetry": 0.31, "isotope": "17O", "quadrupole_coupling_size_MHz": 8.16, "highest_NQR_line_MHz": 2.4}, "O2": {"Vzz_1e21_V_per_m2": 13.0, "asymmetry": 0.44, "isotope": "17O", "quadrupole_coupling_size_MHz": 8.06, "highest_NQR_line_MHz": 2.34}, "O3": {"Vzz_1e21_V_per_m2": 15.7, "asymmetry": 0.62, "isotope": "17O", "quadrupole_coupling_size_MHz": 9.72, "highest_NQR_line_MHz": 2.74}}}, "structure": {"cell": {"a": 15.198, "b": 4.681, "c": 9.826, "beta": 125.14}, "sites": [["S", "4e", 0, 0.1852, 0.25], ["I", "8f", 0.1635, 0.2898, 0.7531], ["O", "8f", 0.0215, 0.3615, 0.1471], ["O", "8f", 0.0947, 0.0025, 0.3686], ["O", "8f", 0.2159, 0.4902, 0.1417]], "relaxed_in": "r²SCAN+rVV10", "starting_structure": "a calculated one from the Materials Project"}, "ground_state": {"method": "r²SCAN+rVV10", "program": "dft", "energy_above_hull_meV_per_atom": 0, "magnetic_order": "none"}, "notes_on_the_results": {"notes": ["By Löwdin's projections, I's p orbital along the axis of Vzz holds 1.95 electrons, and the two across it 0.81 each on average. These counts move charge from anions to cations, so they compare only between sites with like neighbours, and to about 0.03 electron. In our tests such counts followed large changes of a gradient, but not always those of about 10%."]}, "run_times": {"this_property": ["r²SCAN+rVV10 single point with electric field gradients (18 atoms, 135 k-points): 19 s on 16 vCPUs (AMD EPYC).", "r²SCAN+rVV10 single point (18 atoms, 135 k-points): 16 s on 16 vCPUs (AMD EPYC).", "Together these used 9.3 vCPU-minutes."]}}